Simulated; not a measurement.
{"subject": "BAs with C on 6.25% of the As sites (2.3×10²¹ cm⁻³)", "series": ["Dopants on 6.25% of the As sites of BAs (2.3×10²¹ cm⁻³)", "C on As in BAs"], "host": {"name": "BAs", "space_group": "F-43m", "conventional_vectors_ang": {"a": [4.784, 0.0, 0.0], "b": [0.0, 4.784, 0.0], "c": [0.0, 0.0, 4.784]}, "about": "Its lattice was relaxed beforehand in our DFT code, with r²SCAN.", "conduction_edge_at": "0.80 of the way from Γ to X", "valence_edge_at": "Γ"}, "cell": {"about": "One neutral dopant in a periodic cell with the undoped lattice, so the dopants form an ordered array, all of them substitutional, with no pairs, clusters or compensating defects. It doesn't show whether so much can be dissolved, or how much of it would be active in a real sample. In particular, one neutral dopant can't form a negative DX centre by taking another's electron.", "formula": "B16As15C", "nearest_dopants_apart_ang": 8.3, "vectors_ang": [[-4.784, 4.784, 4.784], [4.784, -4.784, 4.784], [4.784, 4.784, -4.784]]}, "structure": {"method": "r²SCAN in VASP 6.6.1 (our patched build), on a k-mesh of 4×4×4, shifted off Γ, with our own optimiser. PBEsol first relaxed 6 starts with no symmetry in a cell of 64 atoms: the dopant on its site, with its neighbours moved out or in, with a bond broken in either of two ways, and shaken. r²SCAN then relaxed the lowest few there, each with the symmetry that it nearly had, and the best once more with no symmetry and a bond stretched. The lowest, and up to three others that might be lower at this concentration, were then relaxed in this cell. A form with less symmetry is taken only if it's lower by about 0.03 eV. In r²SCAN, a dopant whose valence differs from the replaced atom's began with a moment, and unless one is given lost it, or was lower without it. A hybrid's own relaxation, which wasn't run, might trap a carrier that this leaves free.", "site": "As site, beside 4 B", "point_group": "-43m", "keeps_the_site's_symmetry": true, "dopant's_move_ang": 0.0, "bonds_ang": ["B 1.729", "B 1.729", "B 1.729", "B 1.729"], "the_replaced_atom's_bonds_ang": ["B 2.072", "B 2.072", "B 2.072", "B 2.072"], "atoms_near_the_dopant_ang": ["C 0.000 0.000 0.000", "B -0.999 -0.999 -0.998", "B 0.998 0.998 -0.998", "B 0.998 -0.998 0.999", "B -0.998 0.998 0.999", "As -0.010 -2.346 2.346", "As -0.010 2.346 -2.346", "As -2.346 -0.010 2.346", "As 2.346 2.346 0.010", "As 2.346 0.010 2.346", "As -2.346 2.346 -0.010", "As 0.010 2.346 2.346", "As 0.010 -2.346 -2.346", "As 2.346 -0.010 -2.346", "As 2.346 -2.346 -0.010", "As -2.346 0.010 -2.346", "As -2.346 -2.346 0.010", "B 1.223 -1.223 -3.587", "B 1.223 -3.587 -1.223", "B 1.223 3.587 1.223", "B 1.223 1.223 3.587", "B -1.223 -3.587 1.223", "B 3.587 -1.223 -1.223", "B -1.223 1.223 -3.587", "B -3.587 -1.223 1.223", "B -3.587 1.223 -1.223", "B -1.223 3.587 -1.223", "B -1.223 -1.223 3.587", "B 3.587 1.223 1.223"]}, "lattice_strain": {"method": "r²SCAN in VASP 6.6.1 (our patched build): the doped cell's stress, less the undoped cell's and corrected for the plane waves' cutoff and the forces left on its atoms, over the host's stiffness. This is the strain that would free the cell, to first order, averaged over the dopant's orientations. It includes the free carriers' own effect. The bands below are at the undoped lattice, and the gap's further change is the undoped host's under this strain, in r²SCAN.", "known_error": "Against measured lattices, for 17 dopants in Si, Ge, diamond, GaAs, GaSb and two oxides, the median error in the strain over the dopants' density was 0.25 Å³, or 9%, with every sign right, which passed our check. In those oxides, Nb's in SrTiO₃ was 1% too large, and Sn's in In₂O₃ 37% too small. It has no layered host.", "mean_linear_strain_percent": -1.247, "linear_strain_over_the_dopants'_density_ang3": -5.46, "gap's_further_change_eV": -0.039}, "bands": {"method": "Each method is a self-consistent run in VASP 6.6.1 (our patched build) on the structure above, with a Gaussian smearing of 0.08 eV and no spin–orbit coupling. Our own script unfolds its orbitals by projecting them on the host's Bloch states. A doped cell's band edge is where most of the weight of the host's edge state has gone, so the dopant's own states may lie in the gap beyond it. Where the dopant splits degenerate states, an edge or valley is the mean of those that fold onto one k-point of the cell. Changes are from the same cell with no dopant, and an edge's own shift is against the mean potential at the cores of the host's atoms beyond the dopant's neighbours. A share on an atom is that of the weight within all the atoms' spheres. Carriers count as free where over half of their orbital (or 35%, if that gives a whole number of them) lies on the host's few states nearest the edge, or nearly all on its nearest dozen, and the edge itself holds some. Two filled orbitals that share one such state evenly count as one. The plane waves reach 430 eV, with the PAW files As_GW, B_GW and C_GW. The undoped host's Fermi surface for that many carriers comes from fine k-meshes of its primitive cell, in the same method, at 0 K, and gives the rigid bands' values. The unfolded band's shift and slope at 4 pairs of k-points then give the values with the dopant, and those with the same carriers in a uniform background in its place. Those points lie away from the array's Bragg planes, on HSE06's surface for the nearest of 0.5, 1, 2 or 3 carriers in the cell. An ordered array also slows an orbital just by mixing in the host's states that it folds nearby, as a random alloy wouldn't. So the slope is divided by that which the same mixture of up to 14 of the nearest would have in the rigid bands. The Fermi level and the edges keep the array's repulsion between those states, except among nearly level ones, whose mean is taken. The optical mass is ne²/ε₀ωp², with ωp unscreened, so a measured plasma edge lies lower by about √ε∞. It has no enhancement by phonons. None of these functionals has the carriers' dynamical screening, which narrows a real doped crystal's gap, and only the hybrid has part of their exchange. The array folds host states near the valence edge onto each other, and the dopant's self-consistent potential mixes them. The scattering potential is the root-mean-square matrix element between those that first become nearly level, about 0.52 eV from the edge and 0.93 Å⁻¹ apart, times the cell's volume. Where a second band is nearly level at the same wavevector, the mean includes the element with it too, which may be zero by symmetry. In the Born approximation the rate of scattering between them goes as its square. It isn't a mobility, and says nothing of scattering between other states. It's left out where the dopant mixes them strongly with further levels.", "known_error": "The masses missed our check against measured plasma energies: for 10 pairs of host and dopant, HSE06's median error was 32%, and the meta-GGAs' 19 to 34%. In HSE06, Mo in In₂O₃ got no mass, and counts as a miss. P in Ge was within 1%, Sn in In₂O₃ about 10% too light, C in GaAs 45% too heavy, and Nb in SrTiO₃ 65% too light. Two labs' masses for Al in ZnO themselves differ by a factor of 1.8. The rise of the absorption edge, or of the Fermi level over the valence edge, missed our check: for 10 donors in oxides and GaN, HSE06's was always above the measured one, by a median of 0.24 eV, or 82%, and the meta-GGAs' by 0.23 to 0.29 eV. It had the right order in 39 of the 41 pairs of one lab's samples that differ by over 0.05 eV. The gap's narrowing by carriers missed our check: for Si in β-Ga₂O₃ and Zn in GaAs, HSE06 gave only about 12% of that inferred from measurements, and the meta-GGAs about 5%. In our tests on F in ZnO and Al in Si, a cutoff of 620 eV with finer grids moved the meta-GGAs' change of gap, Fermi level and mass by at most 1%. For Al in 54 atoms of Si, a finer k-mesh moved HSE06's by 3%, 1% and under 1%. The array's shape matters. For 147 dopants in two shapes of cell, scaled to one concentration, r²SCAN's change of gap differed by a median of 0.012 eV (28% of it), and for one in ten by over 0.04 eV, or more than its own size. Between two shapes of cell, for 120 donors and acceptors in r²SCAN, the dopant's effect on the Fermi level differed by a median of 0.006 eV (2% of its depth), and for one in ten by over 0.04 eV (9%). Its effect on the mass differed by under 4% of the mass for nine in ten.", "HSE06, a screened hybrid": {"k_mesh": "3×3×3, through Γ", "spin": "It was run without spin.", "outcome": "Each dopant gives 1 free hole to the host's valence band, or 2.3×10²¹ cm⁻³.", "undoped_gap_eV": 1.825, "gap_change_eV": -0.07, "conduction_edge": {"shift_eV": 0.138, "weight_kept_percent": 98, "on_the_dopant_percent": 0.5}, "valence_edge": {"shift_eV": 0.208, "weight_kept_percent": 96, "on_the_dopant_percent": 3.5}, "free_holes": {"with_the_dopant": {"fermi_level_below_the_valence_edge_eV": 0.587, "fermi_level_below_the_conduction_edge_eV": 2.342, "optical_mass_in_electron_masses": 0.378, "unscreened_plasma_energy_eV": 2.88}, "undoped_in_a_uniform_background": {"gap_change_eV": -0.035, "fermi_level_below_the_valence_edge_eV": 0.612, "optical_mass_in_electron_masses": 0.371, "unscreened_plasma_energy_eV": 2.91}, "undoped_with_rigid_bands": {"fermi_level_below_the_valence_edge_eV": 0.592, "optical_mass_in_electron_masses": 0.377, "unscreened_plasma_energy_eV": 2.89, "states_at_the_fermi_level_per_eV_cm3": 6.4e+21}}, "band_at_the_fermi_surface": {"slope_over_the_undoped_band's": 1.0, "at_each_pair_of_k_points": [1.0, 1.01, 0.99, 0.99], "with_only_the_seven_nearest_put_down_to_the_array": 0.99, "with_the_array's_own_slowing": 0.99, "weight_kept_percent": 95, "on_the_dopant_percent": 2.7, "mostly_in_its_shell": "p", "on_the_replaced_atom_when_undoped_percent": 3.5}, "scattering_potential_for_holes_eV_ang3": 31.0}, "r²SCAN, a meta-GGA": {"k_mesh": "6×6×6, shifted off Γ", "spin": "It was run without spin.", "outcome": "Each dopant gives 1 free hole to the host's valence band, or 2.3×10²¹ cm⁻³.", "undoped_gap_eV": 1.368, "gap_change_eV": 0.004, "conduction_edge": {"shift_eV": 0.123, "weight_kept_percent": 98, "on_the_dopant_percent": 0.6}, "valence_edge": {"shift_eV": 0.118, "weight_kept_percent": 95, "on_the_dopant_percent": 3.7}, "free_holes": {"with_the_dopant": {"fermi_level_below_the_valence_edge_eV": 0.569, "fermi_level_below_the_conduction_edge_eV": 1.942, "optical_mass_in_electron_masses": 0.385, "unscreened_plasma_energy_eV": 2.86}, "undoped_in_a_uniform_background": {"gap_change_eV": 0.038, "fermi_level_below_the_valence_edge_eV": 0.593, "optical_mass_in_electron_masses": 0.378, "unscreened_plasma_energy_eV": 2.89}, "undoped_with_rigid_bands": {"fermi_level_below_the_valence_edge_eV": 0.596, "optical_mass_in_electron_masses": 0.376, "unscreened_plasma_energy_eV": 2.89, "states_at_the_fermi_level_per_eV_cm3": 6.4e+21}, "rigid_bands'_change_with_spin_orbit_coupling": {"fermi_level's_depth_eV": 0.065, "optical_mass_percent": 6}}, "band_at_the_fermi_surface": {"slope_over_the_undoped_band's": 0.98, "at_each_pair_of_k_points": [0.98, 0.99, 0.97, 0.97], "with_only_the_seven_nearest_put_down_to_the_array": 0.97, "with_the_array's_own_slowing": 0.97, "weight_kept_percent": 95, "on_the_dopant_percent": 2.9, "mostly_in_its_shell": "p", "on_the_replaced_atom_when_undoped_percent": 3.5}, "scattering_potential_for_holes_eV_ang3": 27.0}, "TASK, a meta-GGA made for band gaps": {"k_mesh": "6×6×6, shifted off Γ", "spin": "It was run without spin.", "outcome": "Each dopant gives 1 free hole to the host's valence band, or 2.3×10²¹ cm⁻³.", "undoped_gap_eV": 1.579, "gap_change_eV": 0.012, "conduction_edge": {"shift_eV": 0.116, "weight_kept_percent": 98, "on_the_dopant_percent": 0.6}, "valence_edge": {"shift_eV": 0.104, "weight_kept_percent": 95, "on_the_dopant_percent": 3.7}, "free_holes": {"with_the_dopant": {"fermi_level_below_the_valence_edge_eV": 0.637, "fermi_level_below_the_conduction_edge_eV": 2.229, "optical_mass_in_electron_masses": 0.348, "unscreened_plasma_energy_eV": 3.01}, "undoped_in_a_uniform_background": {"gap_change_eV": 0.039, "fermi_level_below_the_valence_edge_eV": 0.667, "optical_mass_in_electron_masses": 0.34, "unscreened_plasma_energy_eV": 3.04}, "undoped_with_rigid_bands": {"fermi_level_below_the_valence_edge_eV": 0.669, "optical_mass_in_electron_masses": 0.339, "unscreened_plasma_energy_eV": 3.05, "states_at_the_fermi_level_per_eV_cm3": 5.8e+21}}, "band_at_the_fermi_surface": {"slope_over_the_undoped_band's": 0.98, "at_each_pair_of_k_points": [0.98, 0.99, 0.97, 0.97], "with_only_the_seven_nearest_put_down_to_the_array": 0.97, "with_the_array's_own_slowing": 0.97, "weight_kept_percent": 95, "on_the_dopant_percent": 2.9, "mostly_in_its_shell": "p", "on_the_replaced_atom_when_undoped_percent": 3.6}, "scattering_potential_for_holes_eV_ang3": 30.0}, "LAK, a meta-GGA made for gaps and bonding": {"k_mesh": "6×6×6, shifted off Γ", "spin": "It was run without spin.", "outcome": "Each dopant gives 1 free hole to the host's valence band, or 2.3×10²¹ cm⁻³.", "undoped_gap_eV": 1.719, "gap_change_eV": -0.006, "conduction_edge": {"shift_eV": 0.136, "weight_kept_percent": 98, "on_the_dopant_percent": 0.6}, "valence_edge": {"shift_eV": 0.141, "weight_kept_percent": 96, "on_the_dopant_percent": 3.7}, "free_holes": {"with_the_dopant": {"fermi_level_below_the_valence_edge_eV": 0.566, "fermi_level_below_the_conduction_edge_eV": 2.279, "optical_mass_in_electron_masses": 0.394, "unscreened_plasma_energy_eV": 2.83}, "undoped_in_a_uniform_background": {"gap_change_eV": 0.036, "fermi_level_below_the_valence_edge_eV": 0.587, "optical_mass_in_electron_masses": 0.386, "unscreened_plasma_energy_eV": 2.85}, "undoped_with_rigid_bands": {"fermi_level_below_the_valence_edge_eV": 0.59, "optical_mass_in_electron_masses": 0.384, "unscreened_plasma_energy_eV": 2.86, "states_at_the_fermi_level_per_eV_cm3": 6.5e+21}}, "band_at_the_fermi_surface": {"slope_over_the_undoped_band's": 0.98, "at_each_pair_of_k_points": [0.98, 0.99, 0.97, 0.97], "with_only_the_seven_nearest_put_down_to_the_array": 0.97, "with_the_array's_own_slowing": 0.97, "weight_kept_percent": 95, "on_the_dopant_percent": 2.9, "mostly_in_its_shell": "p", "on_the_replaced_atom_when_undoped_percent": 3.4}, "scattering_potential_for_holes_eV_ang3": 24.0}, "agreement": "The methods agree on the number of free carriers. At the undoped lattice the gap narrows in HSE06, and changes by no more than 0.01 eV in r²SCAN and LAK, and widens in TASK. Against the rigid bands', the optical mass changes by no more than 8% in HSE06, r²SCAN, TASK and LAK."}, "repeat_in_a_second_code": {"method": "This case was drawn to be run in PBEsol in both VASP and Quantum ESPRESSO 7.5 (PseudoDojo's norm-conserving potentials, at 90 Ry), on the same structure and k-points. That tests the programs and potentials, and not the functional or our unfolding, since both take VASP's weights. Nor are these strains predictions, as the atoms aren't at rest in PBEsol.", "gap_change_eV": {"VASP": 0.002, "Quantum ESPRESSO": 0.0}, "valence_band's_slope_over_the_undoped_one's": {"VASP": 0.975, "Quantum ESPRESSO": 0.975, "difference_percent": 0}, "scattering_potential_for_holes_eV_ang3": {"VASP": 26, "Quantum ESPRESSO": 25, "difference_percent": -4}, "linear_strain_over_the_dopants'_density_ang3": {"VASP": -5.4, "Quantum ESPRESSO": -5.28, "difference_percent": 2}}, "run_times": ["PBEsol bands of the doped cell in Quantum ESPRESSO (32 atoms): 174 s on 32 vCPUs (Intel Xeon).", "PBEsol bands of the undoped cell in Quantum ESPRESSO (32 atoms): 407 s on 32 vCPUs (AMD EPYC)."]}